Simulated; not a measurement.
{"formula": "TiS3", "space_group": "P2_1/m", "property": "a calculation that gave no result", "of": {"calculation": "a search for hops in a learned potential", "settings": {"ion": "S", "by": "vacancy", "charge": 0}}, "method": {"name": "a search for hops in a learned potential, for the crystal as relaxed in r²SCAN+rVV10", "program": "UPET 0.3.1, and the DFT code"}, "caution": "The crystal's structure or ground state is in some doubt; see the notes after the results.", "structure": {"cell": {"a": 4.996, "b": 3.403, "c": 8.818, "beta": 97.44}, "sites": [["Ti", "2e", 0.2155, 0.25, 0.3476], ["S", "2e", 0.0293, 0.25, 0.822], ["S", "2e", 0.6227, 0.25, 0.8254], ["S", "2e", 0.7381, 0.25, 0.4498]], "relaxed_in": "r²SCAN+rVV10", "starting_structure": "a measured one from the Crystallography Open Database"}, "ground_state": {"method": "r²SCAN+rVV10", "program": "dft", "energy_above_hull_meV_per_atom": 0, "magnetic_order": "none"}, "notes_on_the_results": {"notes": ["No barrier is given for S by vacancies in a neutral cell, since the search in the learned potential failed to reach the saddle of a hop that may decide the barrier, and a second search, in PET-OMat, gave no sound path either. So DFT had no sound path to calculate. The search ran in the learned potential PET-MAD, in a supercell of 48 atoms that repeats every 9.6 Å, with the crystal's lattice held. The vacancy and its saddles were then relaxed again in a cell of 288 atoms (18.4 Å), whose energies are given. The potential has no notion of charge. The vacancy is split, with one S between two empty sites, S1 and S2, that lie 2.04 Å apart (that S has 2 Ti at 2.33 Å and 11 S at 3.32 to 3.84 Å). It is 1.71 eV higher at S3. A plain vacancy at S1 or S2 isn't stable. Energies are counted from the vacancy's lowest form. The vacancy's lowest hops are one from the split form on S1/S2 to the split form on S1/S2, in which 3 atoms move together, by 2.96, 1.06 and 0.97 Å, with its saddle at 1.81 eV; one from the split form on S1/S2 to the split form on S1/S2, in which 3 atoms move together, by 3.62, 0.97 and 0.97 Å, at 2.01 eV; one from the split form on S1/S2 to the split form on S1/S2, in which 4 atoms move together, by 3.40, 2.96, 1.06 and 0.97 Å, at 2.46 eV; one from the split form on S1/S2 to the split form on S1/S2, in which 4 atoms move together, by 3.85, 3.77, 1.06 and 0.97 Å, at 2.46 eV; another from the split form on S1/S2 to the split form on S1/S2, in which 4 atoms move together, by 3.40, 2.96, 1.06 and 0.97 Å, at 2.51 eV. Of 37 candidate hops, 13 were followed to a saddle, and 2 of those proved to be several hops in a row. As the potential relaxes them, without DFT, the hops that it followed to a saddle cross the crystal along a at 1.81 eV, which is at best an upper limit. That figure doesn't count as a value. Halfway along, and roughly relaxed by the potential in the smaller cell, one hop whose saddle wasn't reached lies at 0.16 eV. The search broke down there, so that is no result. Its band had its highest image at 1.91 eV when given up, which is no result either. The search was then repeated with PET-OMat as the potential. As the potential relaxes them, without DFT, the hops that it followed to a saddle cross the crystal along a at 1.73 eV, which is at best an upper limit. That figure doesn't count as a value. Halfway along, and roughly relaxed by the potential in the smaller cell, one hop whose saddle wasn't reached lies at 1.32 eV. The search broke down there, so that is no result. Its band had its highest image at 1.16 eV when given up, which is no result either. Every barrier, place, length and energy here, but the perfect crystal's, comes from structures that the learned potential relaxed and DFT didn't. Fixed settings of the search for hops, unless a run says otherwise: BFGS relaxes the defect's forms to 0.015 eV/Å or for 150 steps, whichever comes first. A band starts with 5 to 9 images between its ends, and has springs of 1 eV/Å² and the improved tangent. FIRE moves it to 0.3 eV/Å or for 25 steps, and then, with its top image climbing and looser limits for the others, to 0.04 eV/Å or for 80 steps. A band that passes a resting place is split there. A top image that hasn't settled is then moved on its own, by BFGS. A hop is given up if its ends relax to other places, if over 0.12 eV/Å is left on its top image, or if an atom jumps over 2.2 Å between images. In a larger cell BFGS relaxes each form and saddle to 0.01 eV/Å or for 110 steps, with a saddle kept from moving along its band. Any band still running 120 minutes into the search is stopped, and so is any relaxation at 180 minutes. Within one search, any second potential only recalculates the energies, with no atom moved, and its figures aren't given here.", "In hindsight, the atoms don't move in step in the hop whose moves are 3.85, 3.77, 1.06 and 0.97 Å, though they're said to move together. At the top of its path, at least one of them has under a third of the fastest one's pace, for the length of its move.", "The remaining notes are on the crystal's structure and ground state.", "Learned potentials relaxed some other structures of this formula and put them higher, and DFT didn't calculate them, so one may still be lower.", "In r²SCAN+rVV10, a gap as narrow as this crystal's is often half the real one, or less."]}, "run_times": {"this_calculation": ["The learned potential PET-MAD, relaxations and nudged elastic bands for a vacancy's hops (47 atoms, at least 13 paths, minima and saddles relaxed again with 287 atoms): 46 min on 16 vCPUs (AMD EPYC).", "The learned potential PET-OMat, relaxations and nudged elastic bands for a vacancy's hops (47 atoms, at least 15 paths, minima and saddles relaxed again with 287 atoms): 38 min on 16 vCPUs (AMD EPYC).", "Together these used 22 vCPU-hours."]}}